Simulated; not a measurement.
{"formula": "Ba2InBi4", "space_group": "I4/mmm", "property": "plasma frequency and Fermi velocity", "method": {"name": "r²SCAN+rVV10", "program": "The DFT code and BoltzTraP2 26.3.1", "known_error": "In our tests on 28 metals, its plasma frequencies missed the measured ones by 13% in the median and were mostly too high, most of all in the magnets Fe and FeSn, at 1.7 and 2.6 times the measured."}, "notes": ["The sums over the Fermi surface are at 300 K, without spin–orbit coupling. The plasma frequency is Drude's, unscreened. All electrons are taken to have one mean free path λ, which isn't calculated. Correlations that make electrons heavier are left out."], "caution": "Some of these results are doubtful; see the notes after them.", "values": {"plasma_frequency_eV": 5.37, "rms_fermi_velocity_1e5_m_per_s": 10.5, "resistivity_times_mean_free_path_1e-16_ohm_m2": 19.0, "lowest_plasma_frequency_eV": 1.92, "highest_plasma_frequency_eV": 6.43, "resistivity_times_mean_free_path_along_best_axis_1e-16_ohm_m2": 13.6, "resistivity_times_mean_free_path_along_worst_axis_1e-16_ohm_m2": 96.9}, "structure": {"cell": {"a": 6.886, "c": 10.743}, "sites": [["Ba", "4c", 0, 0.5, 0], ["In", "2a", 0, 0, 0], ["Bi", "8f", 0.25, 0.25, 0.25]], "relaxed_in": "r²SCAN+rVV10", "starting_structure": "a calculated one from the Alexandria database"}, "ground_state": {"method": "r²SCAN+rVV10", "program": "dft", "energy_above_hull_meV_per_atom": 105, "magnetic_order": "none"}, "notes_on_the_results": {"notes": ["The plasma frequency is 6.43 eV in the ab plane and 1.92 along c, with a root mean square of 5.37. On their own k-mesh, these sums have 0.36 states per eV and atom at the Fermi level.", "The resistivity times λ is 13.6 × 10⁻¹⁶ Ω m² in the ab plane and 96.9 along c, with a harmonic mean of 19.0.", "A check of the slopes at some points suggests that the interpolation makes the plasma frequency about 3% too low."]}, "run_times": {"this_property": ["r²SCAN+rVV10 single point with band energies (7 atoms, 200 k-points, bands at 40 k-points): 16 s on 4 vCPUs (Intel Xeon).", "r²SCAN+rVV10 single point with band energies, 17 runs (7 atoms, 200 k-points): from 6 s (bands at 84 k-points) to 58 s (bands at 2,159 k-points) on 16 vCPUs, summing to 8.6 min.", "BoltzTraP2, band interpolation and Boltzmann transport, 5 runs (7 atoms): from 6 s (5 bands, 40 irreducible k-points) to 22 s (6 bands, 1,352 irreducible k-points) on 4 vCPUs (AMD EPYC), summing to 60 s.", "BoltzTraP2, band interpolation and Boltzmann transport, 2 runs (7 atoms, 6 bands): 77 s (3,649 irreducible k-points) and 16 min (10,794 irreducible k-points) on 32 vCPUs (AMD EPYC).", "Together these used 11 vCPU-hours."]}}